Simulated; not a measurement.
{"title": "The resistivity that dilute Ru adds to Mo", "method": "Plane-wave PAW DFT in our DFT code, at 570 eV with a Fermi–Dirac smearing of 0.1 eV. In a small cell of 64 sites, r²SCAN relaxed each defect from one or more shaken starts with no symmetry, and the lowest end was searched for lower electronic and magnetic states in each functional but LAK, which is run without spin, and only where r²SCAN finds no moment. A moment that gains under 0.01 eV is dropped. That form, and up to two within 0.2 eV of it, were then relaxed with their symmetry held in a large cell of 216 sites at the crystal's own lattice, which chose between them. The resistivity is that of a lone defect in the infinite metal, to all orders in the large cell's self-consistent potential (on 4×4×4 k-points), and is averaged over its equivalent sites and orientations. One at.% is one defect for each 100 of the crystal's atoms. PBEsol, RPBE and LAK take the same structure, scaled to their own volume of the crystal. It's the cold, dilute limit, with no phonons, clusters or Kondo effect, and with no spin–orbit coupling unless that is named.", "our tests": "In our r²SCAN tests on about ten symmetric defects in six good metals, a denser mesh or a smearing of 0.04 eV changed the resistivity by at most 2%, and a cell of half the size by at most 4% (or 5% for one very weak scatterer). On 28 impurities' places, about twice as many fresh starts of the same kinds found nothing lower by more than about 0.01 eV, but other kinds of start often did. The functionals' spread is no bound on the error. Where H, B, C, N, O, F, P, S, Cl or Ar stands for a host atom, it was also searched from farther off that site. That found a lower form or pair at about one site in five, as their records say. Other guests had that search only in a few roomy hosts. About 600 of the searched sites also had a wider search in VASP, which led to a still lower form or pair at about 4% of them, so some of the rest probably have one too.", "lab check": "This method passed its lab check on elemental metals. The main method differed from the measured residual resistivities of 67 solutes and vacancies, in 12 elemental metals, by 30% on average, where our limit for passing is 35%. The 6 vacancies were off by a factor of 1.6 on average (5 too high), and the 12 solutes in cobalt by a factor of 1.6 on average (11 too low). The worst was a magnetic solute, too low by a factor of 4.9 in r²SCAN, but within a quarter in three other functionals. The main method differed from 6 less certain values, among them Ru's only two, by a factor of 2.3 on average. We found no measurement for Rh, Ir or a compound.", "host": {"formula": "Mo", "structure": "bcc", "space group": "Im-3m (229)", "a, b and c in r²SCAN, Å": [3.151, 3.151, 3.151]}, "defects": [{"defect": "Ru on the Mo site", "the added resistivity in the dilute limit, in µΩ·cm per at.%, as a mean over directions": {"r²SCAN": 2.43, "PBEsol": 2.35, "RPBE": 2.47, "LAK": 2.6}, "the methods' range, as % of their mean": 10, "that resistivity from the small cell, in r²SCAN": {"relaxed": 2.52, "with the host's atoms left on their sites": 2.11}, "the relaxed defect, in r²SCAN": {"nearest atoms' distances from it, Å (and those of their sites in the perfect crystal)": ["8 Mo at 2.75 (2.73)", "6 Mo at 3.12 (3.15)"], "largest move of a host atom, Å": 0.03, "swelling of the crystal at a fixed number of sites, Å³, from the stress": -1.9, "Bader charge, e": -0.86}, "search": {"starts": 1}}], "series": ["The resistivity of Ru in place of an atom in conductors for wiring", "The resistivity of foreign atoms on the Mo site of Mo"], "structures, in r²SCAN": {"crystal": {"primitive vectors, Å": [[-1.5755, 1.5755, 1.5755], [1.5755, -1.5755, 1.5755], [1.5755, 1.5755, -1.5755]], "atoms, Å": ["Mo 0 0 0"], "supercell, in primitive vectors": [[6, 0, 0], [0, 6, 0], [0, 0, 6]]}, "Ru on the Mo site": {"place in the crystal, Å": [0.0, 0.0, 0.0], "nearest atoms, from there": ["Ru 0 0 0", "Mo 1.585 1.585 -1.585", "Mo -1.585 -1.585 1.585", "Mo 1.585 -1.585 1.585", "Mo -1.585 1.585 -1.585", "Mo -1.585 1.585 1.585", "Mo 1.585 1.585 1.585", "Mo 1.585 -1.585 -1.585", "Mo -1.585 -1.585 -1.585", "Mo 3.118 0 0", "Mo -3.118 0 0", "Mo 0 3.118 0", "Mo 0 0 3.118", "Mo 0 -3.118 0", "Mo 0 0 -3.118", "Mo 0 -3.147 3.147", "Mo 0 3.147 -3.147", "Mo -3.147 0 3.147", "Mo 3.147 3.147 0", "Mo 3.147 0 3.147", "Mo -3.147 3.147 0", "Mo 0 3.147 3.147", "Mo 0 -3.147 -3.147", "Mo 3.147 0 -3.147", "Mo 3.147 -3.147 0", "Mo -3.147 0 -3.147", "Mo -3.147 -3.147 0"]}}, "run_times": ["r²SCAN relaxation of the perfect crystal in our DFT code (1 atoms): 5 s on 8 vCPUs (AMD EPYC).", "r²SCAN relaxations from several starts, without symmetry, in our DFT code (64 atoms): 912 s on 16 vCPUs (AMD EPYC).", "r²SCAN search for lower electronic states in our DFT code (64 atoms): 1,074 s on 16 vCPUs (AMD EPYC).", "PBEsol stresses of the perfect crystal, for its volume, in our DFT code (1 atoms): 10 s on 8 vCPUs (AMD EPYC).", "PBEsol search for lower electronic states in our DFT code (64 atoms): 480 s on 16 vCPUs (AMD EPYC).", "RPBE stresses of the perfect crystal, for its volume, in our DFT code (1 atoms): 6 s on 8 vCPUs (AMD EPYC).", "RPBE search for lower electronic states in our DFT code (64 atoms): 447 s on 16 vCPUs (AMD EPYC).", "r²SCAN relaxation in our DFT code (216 atoms): 219 s on 16 vCPUs (AMD EPYC).", "r²SCAN residual resistivity in our DFT code, 3 runs (64 to 216 atoms): 59 to 321 s each on 16 vCPUs (AMD EPYC).", "PBEsol residual resistivity in our DFT code (216 atoms): 495 s on 16 vCPUs (AMD EPYC).", "RPBE residual resistivity in our DFT code (216 atoms): 647 s on 16 vCPUs (AMD EPYC).", "LAK stresses of the perfect crystal, for its volume, in our DFT code (1 atoms): 7 s on 8 vCPUs (AMD EPYC).", "LAK residual resistivity in our DFT code, in which at least one calculation stopped for want of memory: 251 s on 16 vCPUs (AMD EPYC).", "LAK residual resistivity in our DFT code (216 atoms): 24 s on one H200.", "r²SCAN single point on the perfect supercell in our DFT code, 2 runs (64 to 216 atoms): 11 to 58 s each on 16 vCPUs (AMD EPYC).", "PBEsol single point on the perfect supercell in our DFT code (216 atoms): 51 s on 16 vCPUs (AMD EPYC).", "RPBE single point on the perfect supercell in our DFT code (216 atoms): 58 s on 16 vCPUs (AMD EPYC).", "r²SCAN stresses of the perfect crystal, for its volume, in our DFT code (1 atoms): 6 s on 8 vCPUs (AMD EPYC)."]}